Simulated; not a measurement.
{"formula": "Ba4BiAsO", "space_group": "I4mm", "property": "a calculation that gave no result", "of": {"calculation": "a switching path"}, "method": {"name": "a switching path, for the crystal as relaxed in r²SCAN+rVV10", "program": "The DFT code for the ground state"}, "notes": ["The remaining notes are on the crystal's structure and ground state.", "The ground state's two gaps alone don't show whether spin–orbit coupling has inverted the bands.", "Without spin–orbit coupling, the gap in r²SCAN+rVV10 of a compound of Pb, Bi or Po can be far wider than the real one, as it is in PbTe and Bi₂Te₃.", "With spin–orbit coupling a gap in r²SCAN+rVV10 is usually too narrow, unless the bands are inverted, so it needn't be nearer the real one than the gap without."], "structure": {"cell": {"a": 5.169, "c": 18.385}, "sites": [["Ba", "2a", 0, 0, 0], ["Ba", "2a", 0, 0, 0.3566], ["Ba", "4b", 0, 0.5, 0.1608], ["Bi", "2a", 0, 0, 0.8048], ["As", "2a", 0, 0, 0.5341], ["O", "2a", 0, 0, 0.1395]], "relaxed_in": "r²SCAN+rVV10", "starting_structure": "a calculated one, made by putting other elements into a structure from the Materials Project or the Crystallography Open Database and relaxing it with the learned potential PET-OMat"}, "ground_state": {"method": "r²SCAN+rVV10", "program": "dft", "energy_above_hull_meV_per_atom": 0, "magnetic_order": "none"}, "notes_on_the_results": {"notes": ["The polarisation would be the change from a reference, a non-polar structure halfway to the reversed crystal, and each one that DFT was given couldn't be relaxed, or changed too far as it relaxed. The search found only far references, which take a large shear, or a shift of over 1.2 Å for some atom or 0.56 Å as a root mean square. A real crystal may well not switch by so long a route."]}, "run_times": {"this_calculation": ["The learned potential PET-OMat, screening of polarisation-switching paths (7 atoms, 2 paths): 12 s on 4 vCPUs (AMD EPYC).", "r²SCAN+rVV10 relaxation, 6 runs (7 atoms): from 13 s (180 k-points, 8 steps) to 53 s (392 k-points, 8 steps) on 16 vCPUs, summing to 3.1 min.", "Together these used 51 vCPU-minutes."]}}